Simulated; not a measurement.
{"formula": "Na4Pt3", "space_group": "P6/mmm", "property": "optical response and colour of a metal", "method": {"name": "r²SCAN", "program": "dft", "known_error": "In our tests on 21 metals, its reflectance near 633 nm missed the measured one by 4 percentage points in the median, but by 19 to 28 in copper, TiN and AuAl₂, and in an earlier test by 38 in VN."}, "notes": ["The spectrum is that of independent particles, without local fields or spin–orbit coupling. The free electrons' damping isn't calculated, but taken as 0.1 eV. The transitions between bands are smeared by 0.1 eV, and their lifetimes, which would smooth peaks and dips, are left out.", "A reflectance is a flat surface's at normal incidence, and the colour is that of its mirror reflection in daylight. They and ε are means over polarisations. The film is free-standing and has that mean ε, and the sunlight is AM1.5G. The sphere is far smaller than the wavelength, and a value for a range is a mean over photon energy. The dip is the lowest clear local minimum from 390 to 750 nm, and its place is only rough.", "The lowest plasmon is taken as the first energy at which ε₁ rises through zero with an ε₂ under 2, or under 5 if that zero is sharp. The strongest peak of energy loss can lie far higher. Over 8 eV ε₁ often grazes zero, so the plasmon can be many eV wide, and another zero could have counted. Its energy hasn't been tested against measurement."], "structure": {"cell": {"a": 5.426, "c": 5.257}, "sites": [["Na", "2c", "1/3", "2/3", 0], ["Na", "2e", 0, 0, 0.2669], ["Pt", "3g", 0.5, 0, 0.5]], "relaxed_in": "r²SCAN", "starting_structure": "a calculated one from the Alexandria database"}, "values": {"unscreened_plasma_energy_of_free_electrons_eV": 5.04, "least_unscreened_plasma_energy_over_polarisations_eV": 3.74, "polarisation_of_plasmon_and_onset": "across c", "lowest_plasmon_eV": 8.2, "interband_onset_eV": null, "reflectance_percent": {"450 nm": 43, "550 nm": 46, "633 nm": 51, "650 nm": 52}, "permittivity_at_633_nm": {"ε1": -5.2, "ε2": 7.2}, "dip_in_reflectance": {"wavelength_nm": 440, "reflectance_percent": 43}, "interband_ε2": {"0.5 eV": 21, "0.75 eV": 20, "1 eV": 23, "1.25 eV": 21, "1.5 eV": 13, "2 eV": 6.7, "3 eV": 7.7, "5 eV": 3.5}, "plasmonic_quality_−ε1/ε2_at_633_nm": 0.72, "colour_CIELAB": {"L*": 74, "a*": 3, "b*": 4, "C*": 5}, "sunlight_absorbed_by_an_opaque_piece_percent": 43, "daylight_through_a_10_nm_film_percent": 51, "width_of_hyperbolic_range_eV": 0.35, "absorption_of_a_small_sphere_in_water_um2_per_um3": {"400 to 700 nm": 23, "700 to 1350 nm": 9.5}, "mean_interband_ε2_from_800_to_2500_nm": 20}, "ground_state": {"method": "r²SCAN", "program": "dft", "energy_above_hull_meV_per_atom": 18, "magnetic_order": "none"}, "notes_on_the_results": {"notes": ["The free electrons' plasma energy is 5.04 eV (5.6 across c and 3.7 along c). The plasmon is given for light polarised across c, where the crystal conducts best. With the transitions between bands, the lowest plasmon lies at 8.20 eV, where that polarisation's ε₁ rises through zero and ε₂, with the free electrons' part, is 1.5.", "For light polarised across c, the ε₂ of the transitions between bands is already over 1 at 0.3 eV, the lowest energy that is looked at, so no onset is given. A clear window, in which it stays under 1 just above the plasmon, is looked for only where the plasmon lies under 5 eV.", "At 633 nm, by axis, ε is −9.8 + 9.4i across c and 4.0 + 2.8i along c. Depending on the polarisation, it reflects 68% across c and 17% along c, a contrast of 52 points by the unrounded values.", "Between 0.5 and 5 eV, a small sphere of it in water absorbs with its most prominent peak at 4.32 eV, where its cross-section for each volume is 113 μm² per μm³ and ε is −2.7 + 2.9i for the polarisation that absorbs most. The sphere's plasmon needs ε₁ near −3.5 and a small ε₂.", "From 1.66 eV to 2.01 eV the crystal is hyperbolic: ε₁ is negative for one polarisation and positive for another, and in both larger in size than ε₂. The loss matters least at 1.83 eV, where ε is −12 + 9.9i across c and 3.5 + 3.0i along c. Its lower end is set by the positive ε₁, and just beyond it ε is 2.6 + 2.7i along c. Its upper end is set by the negative ε₁, and just beyond it ε is −8.9 + 9.0i across c.", "The remaining notes are on the crystal's structure and ground state.", "Spin–orbit coupling takes the ground state's density of states at the Fermi level from 0.28 to 0.34 per eV per atom."]}, "run_times": {"this_property": ["r²SCAN single point with independent-particle optics (7 atoms, 8×8×8 k-mesh, 101 bands, k·p interpolation between the k-points): 63 s on 4 vCPUs (Intel Xeon)."]}}